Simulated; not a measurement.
{"formula": "Ti6SnSb", "space_group": "Amm2", "property": "plasma frequency and Fermi velocity", "method": {"name": "r²SCAN", "program": "The DFT code and BoltzTraP2 26.3.1", "known_error": "In our tests on 28 metals, its plasma frequencies missed the measured ones by 13% in the median and were mostly too high, most of all in the magnets Fe and FeSn, at 1.7 and 2.6 times the measured."}, "notes": ["BoltzTraP2 interpolated the bands from 878 irreducible k-points. The sums over the Fermi surface are at 300 K, without spin–orbit coupling. The plasma frequency is Drude's, unscreened. All electrons are taken to have one mean free path λ, which isn't calculated. Correlations that make electrons heavier are left out.", "These are the figures of the magnetic order that is given, and can change much with that order.", "The remaining notes are on the crystal's structure and ground state.", "r²SCAN can give a metal moments that are too large, or that the real one lacks, and can choose the wrong order."], "caution": "The crystal's structure or ground state is in some doubt; see the notes after the results.", "structure": {"cell": {"a": 4.729, "b": 6.215, "c": 9.719}, "sites": [["Ti", "2a", 0, 0, 0], ["Ti", "2b", 0.5, 0, 0.2589], ["Ti", "4d", 0, 0.232, 0.7229], ["Ti", "4e", 0.5, 0.2341, 0.5369], ["Sn", "2a", 0, 0, 0.4591], ["Sb", "2b", 0.5, 0, 0.7993]], "relaxed_in": "r²SCAN", "starting_structure": "a calculated one from the Alexandria database"}, "values": {"plasma_frequency_eV": 1.74, "rms_fermi_velocity_1e5_m_per_s": 1.96, "resistivity_times_mean_free_path_1e-16_ohm_m2": 34.3, "lowest_plasma_frequency_eV": 1.63, "highest_plasma_frequency_eV": 1.8, "resistivity_times_mean_free_path_along_best_axis_1e-16_ohm_m2": 33.4, "resistivity_times_mean_free_path_along_worst_axis_1e-16_ohm_m2": 36.0}, "ground_state": {"method": "r²SCAN", "program": "dft", "energy_above_hull_meV_per_atom": 10, "magnetic_order": "antiferromagnetic"}, "notes_on_the_results": {"notes": ["The plasma frequency is 1.80 eV along a, 1.77 along b and 1.63 along c, with a root mean square of 1.74. On their own k-mesh, these sums have 0.54 states per eV and atom at the Fermi level.", "The resistivity times λ is 33.4 × 10⁻¹⁶ Ω m² along a, 33.7 along b and 36.0 along c, with a harmonic mean of 34.3.", "The remaining notes are on the crystal's structure and ground state.", "Another structure of this formula, one from OQMD in space group Pm-3, lies 6 meV per atom below the crystal."]}, "run_times": {"this_property": ["r²SCAN single point with band energies, 8 runs (16 atoms, 320 k-points, spin-polarised): from 47 s (bands at 60 k-points) to 2.3 min (bands at 320 k-points) on 16 vCPUs (AMD EPYC), summing to 14 min.", "BoltzTraP2, band interpolation and Boltzmann transport, 4 runs (16 atoms, 24 bands): from 4 s (60 irreducible k-points) to 9 s (878 irreducible k-points) on 4 vCPUs (Intel Xeon), summing to 23 s.", "Together these used 3.6 vCPU-hours."]}}